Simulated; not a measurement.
{"formula": "Sr2ZnSbS5", "space_group": "Cmc2_1", "property": "Bader charges", "method": {"name": "r²SCAN, with Bader's analysis of the density", "program": "our DFT code", "known_error": "In our tests on over 100 crystals, our DFT code's and VASP's mean charges of an element differed by 0.01 e in the median, and by about 0.3 e at most, in perchlorates, where our DFT code's match a calculation with all the electrons."}, "notes": ["Sites are numbered by element in the order of the structure's list, and are given only where an element's atoms differ by 0.05 e or more.", "A Bader charge is not an oxidation state: in a salt it's usually smaller, and in an alloy it also counts how the atoms share the space.", "Our own script averages the atoms' charges, and gives any maximum of the density on a bond between two like atoms of a non-metal or metalloid to those atoms.", "Electrons between the atoms, as in an electride, count as an atom's unless the density has a maximum there.", "The values leave out spin–orbit coupling."], "values": {"mean_charges_e": {"Sr": 1.55, "Zn": 0.92, "Sb": 1.44, "S": -1.09}, "charges_of_unlike_sites_e": {"S1": -1.0, "S2": -1.03, "S3": -0.97, "S4": -1.17, "S5": -1.29}, "mean_basin_volumes_Å3": {"Sr": 18.8, "Zn": 13.2, "Sb": 17.9, "S": 28.7}}, "structure": {"cell": {"a": 3.976, "b": 17.379, "c": 12.298}, "sites": [["Sr", "4a", 0, 0.0992, 0], ["Sr", "4a", 0, 0.1239, 0.3673], ["Zn", "4a", 0, 0.4406, 0.2334], ["Sb", "4a", 0, 0.2174, 0.6526], ["S", "4a", 0, 0.0606, 0.6325], ["S", "4a", 0, 0.2745, 1.0063], ["S", "4a", 0, 0.3003, 0.2958], ["S", "4a", 0, 0.3611, 0.6769], ["S", "4a", 0, 0.5003, 0.3964]], "relaxed_in": "r²SCAN", "starting_structure": "a calculated one from the Alexandria database"}, "ground_state": {"method": "r²SCAN", "program": "our DFT code", "energy_above_hull_meV_per_atom": 84, "magnetic_order": "none"}, "run_times": {"this_property": ["Our DFT code, r²SCAN single point with Bader charges (18 atoms, 240 k-points): 73 s on 16 vCPUs (Intel Xeon)."]}}